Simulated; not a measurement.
{"formula": "C18H10FeN4", "space_group": "P-1", "property": "orbital make-up of the electronic states", "method": {"name": "r²SCAN+rVV10, with Löwdin's projections of the states", "program": "our DFT code", "known_error": "In our tests on 61 crystals, our DFT code and VASP agreed within 0.05 eV on a centre and 1 point on a share nine times in ten, but another choice of orbitals often changes a share by 10 to 60% of itself, and typically moves a centre by 0.1 eV, or by 0.3 for an early metal's d and 0.7 for a metal's p."}, "notes": ["Our DFT code projects the states on free atoms' orbitals, made orthogonal by Löwdin's method, and our own script averages over energy, so counts and shares are approximate.", "A shell's centre is the mean energy of the middle 80% of its filled states, over all its element's atoms, and its marks are the means around their 10% and 90% points. Its count includes its share of the bonds, so a formally empty shell has one too.", "What a shell has below the lowest energy that is counted, as in the 2s bands of N, O and F, is left out, so its count can be short.", "Energies are from the valence-band top, and states are counted down to −12 eV. A shell may have gaps between its marks, so its centre is a mean and needn't be a level. Weight in a distant band can pull a mark far out, and the centre too.", "The shares of the highest filled and the lowest empty state are means over any states that are degenerate with them. Those within 0.3 eV can differ, since a flatter band nearby can outweigh that state.", "The rest of the states lies in shells that aren't named, such as most elements' outer s, or in no orbital, as between the atoms. Most metals' empty p shells aren't projected on, so their neighbours' counts and shares take in part of that weight."], "caution": "The crystal's structure or ground state is in some doubt; see the notes after the results.", "structure": {"cell": {"a": 8.411, "b": 9.53, "c": 9.693, "alpha": 71.72, "beta": 91.19, "gamma": 74.31}, "sites": [["Fe", "2i", 0.2258, 0.386, 0.3351], ["C", "2i", 0.0126, 0.5002, 0.1978], ["C", "2i", 0.0749, 0.7967, 0.8236], ["C", "2i", 0.077, 0.2337, 0.1571], ["C", "2i", 0.1062, 0.9287, 0.842], ["C", "2i", 0.1109, 0.3742, 0.1546], ["C", "2i", 0.1097, 0.6025, 0.1922], ["C", "2i", 0.1673, 0.3175, 0.5455], ["C", "2i", 0.2177, 0.6924, 0.7992], ["C", "2i", 0.2147, 0.1214, 0.1254], ["C", "2i", 0.2128, 0.8974, 0.3354], ["C", "2i", 0.2562, 0.1868, 0.509], ["C", "2i", 0.2689, 0.4185, 0.5286], ["C", "2i", 0.2678, 0.5415, 0.1504], ["C", "2i", 0.2717, 0.4005, 0.1292], ["C", "2i", 0.2762, 0.9696, 0.2053], ["C", "2i", 0.4116, 0.875, 0.1589], ["C", "2i", 0.4128, 0.2068, 0.4679], ["C", "2i", 0.4207, 0.3501, 0.4808], ["N", "2i", 0.1384, 0.0337, 0.8586], ["N", "2i", 0.1594, 0.8398, 0.4402], ["N", "2i", 0.3381, 0.6105, 0.78], ["N", "2i", 0.4803, 0.1996, 0.8823], ["H", "2i", 0.043, 0.3378, 0.5764], ["H", "2i", 0.0684, 0.7084, 0.2173], ["H", "2i", 0.1126, 0.483, 0.7736], ["H", "2i", 0.2085, 0.0927, 0.5074], ["H", "2i", 0.2353, 0.5292, 0.5453], ["H", "2i", 0.2775, 0.1649, 0.0314], ["H", "2i", 0.3716, 0.5887, 0.1424], ["H", "2i", 0.376, 0.3278, 0.097], ["H", "2i", 0.507, 0.1309, 0.4289], ["H", "2i", 0.4792, 0.5999, 0.5495]], "relaxed_in": "r²SCAN+rVV10", "starting_structure": "a measured one from the Crystallography Open Database"}, "values": {"filled_shells": {"Fe 3d": {"electrons_per_atom": 6.7, "centre_eV": -0.56, "lower_mark_eV": -3.5, "upper_mark_eV": 0.0}, "C 2p": {"electrons_per_atom": 2.7, "centre_eV": -5.53, "lower_mark_eV": -10.0, "upper_mark_eV": -2.0}, "N 2p": {"electrons_per_atom": 3.5, "centre_eV": -4.28, "lower_mark_eV": -5.5, "upper_mark_eV": -3.0}, "H 1s": {"electrons_per_atom": 0.7, "centre_eV": -6.79, "lower_mark_eV": -9.4, "upper_mark_eV": -4.4}}, "shares_within_0.3_eV_of_the_valence_band_top_percent": {"Fe 3d": 80, "C 2p": 16, "N 2p": 2, "H 1s": 1, "the rest": 2}, "shares_within_0.3_eV_of_the_conduction_band_bottom_percent": {"C 2p": 66, "N 2p": 24, "Fe 3d": 8, "H 1s": 1, "the rest": 3}, "shares_of_the_highest_filled_state_percent": {"Fe 3d": 81, "C 2p": 17, "N 2p": 1, "the rest": 1}, "shares_of_the_lowest_empty_state_percent": {"C 2p": 65, "N 2p": 25, "Fe 3d": 6, "H 1s": 1, "the rest": 3}}, "ground_state": {"method": "r²SCAN+rVV10", "program": "our DFT code", "energy_above_hull_meV_per_atom": 375, "magnetic_order": "none"}, "notes_on_the_results": {"notes": ["The remaining notes are on the crystal's structure and ground state.", "Its volume ends 8% smaller than in the measured structure from which it began. The calculation leaves out thermal and zero-point expansion.", "In our tests on crystals of molecules, so narrow a gap in r²SCAN+rVV10 was typically 40 to 50% narrower than HSE06's."]}, "run_times": {"this_property": ["Our DFT code, r²SCAN+rVV10 single point with density of states (66 atoms, 4×4×4 k-mesh, 294-point k-mesh for the density of states): 7.4 min on 16 vCPUs (Intel Xeon)."]}}